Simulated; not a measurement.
{"formula": "Ca2TiPd3Sb4", "space_group": "P-4m2", "property": "Mössbauer parameters", "of": {"nucleus": "121Sb"}, "method": {"name": "r²SCAN", "program": "our DFT code", "known_error": "In our tests its isomer shifts missed 16 measured ones by 0.5 mm/s on average, and its quadrupole couplings missed 83 measured ones of various elements, three of them Sb's, by 10% in the median."}, "notes": ["The parameters are for atoms at rest. Velocities are for the γ ray of 37.13 keV. The coupling is eQVzz, for the ground level's tabulated quadrupole moment Q of −543 mb (Stone, IAEA, INDC(NDS)-0833, 2021). A site's number counts its element's sites in the structure's order.", "The hyperfine field rests on the calculated magnetic order, leaves out its orbital and dipolar parts, and isn't given as a value. At Sb in Pd₂MnSb it was 15% too large (Phys. Rev. C 13, OSTI 7362589).", "The isomer shift is against InSb, from the density at the nucleus by a straight line that is fitted to the measured shifts of 16 sites. In our tests that line put InSb itself at +0.47 mm/s, and not at zero. How well it ranks similar crystals hasn't been tested.", "Spin–orbit coupling is left out, which can move the gradients at and beside Sb. In our tests it moved some heavy elements' by next to nothing, and Bi's in Bi₂Se₃ by over half.", "The gradients are those of the magnetic state, whose order, uneven filling of the orbitals or slight distortion can give a site a gradient or an asymmetry that the structure's symmetry forbids.", "The remaining notes are on the crystal's structure and ground state.", "r²SCAN can give a metal moments that are too large, or that the real one lacks, and can choose the wrong order."], "caution": "The crystal's structure or ground state is in some doubt; see the notes after the results.", "structure": {"cell": {"a": 4.444, "c": 11.601}, "sites": [["Ca", "2g", 0, 0.5, 0.2549], ["Ti", "1a", 0, 0, 0], ["Pd", "1b", 0.5, 0.5, 0], ["Pd", "2g", 0, 0.5, 0.6369], ["Sb", "1c", 0.5, 0.5, 0.5], ["Sb", "1d", 0, 0, 0.5], ["Sb", "2g", 0, 0.5, 0.863]], "relaxed_in": "r²SCAN", "starting_structure": "a calculated one from the Alexandria database"}, "values": {"sites": {"Sb1": {"isomer_shift_mm_per_s": -0.93, "quadrupole_coupling_mm_per_s": 8.43, "Vzz_1e21_V_per_m2": -19.2, "asymmetry": 0, "Vzz_axis": "along c", "contact_hyperfine_field_T": null}, "Sb2": {"isomer_shift_mm_per_s": -1.17, "quadrupole_coupling_mm_per_s": 9.51, "Vzz_1e21_V_per_m2": -21.7, "asymmetry": 0, "Vzz_axis": "along c", "contact_hyperfine_field_T": null}, "Sb3": {"isomer_shift_mm_per_s": 2.0, "quadrupole_coupling_mm_per_s": -6.05, "Vzz_1e21_V_per_m2": 13.8, "asymmetry": 0.62, "Vzz_axis": "at right angles to c", "contact_hyperfine_field_T": null}}, "mean_isomer_shift_mm_per_s": 0.48}, "ground_state": {"method": "r²SCAN", "program": "our DFT code", "energy_above_hull_meV_per_atom": 69, "magnetic_order": "antiferromagnetic", "kind_of_order_is_decided_in_this_method": false}, "repeats": [{"of": "a Mössbauer calculation", "report": ["Where the record gives no value, any figure that this repeat has for it isn't a value either.", "Mössbauer parameters of ¹²¹Sb, by VASP in r²SCAN, for the crystal at rest and without moments. Every atom is held where it was in our DFT code's calculation of the quadrupole splitting.", "Sb1: quadrupole coupling eQVzz +7.93 mm/s, from Vzz = −18.1 along c and η = 0.", "Sb2: quadrupole coupling eQVzz +9.11 mm/s, from Vzz = −20.8 along c and η = 0.", "Sb3: quadrupole coupling eQVzz −6.07 mm/s, from Vzz = +13.8 at right angles to c and η = 0.58.", "Vzz is in 10²¹ V/m², and the coupling is for Q = −543 mb.", "Spin–orbit coupling is left out, which can move the gradients at and beside Sb.", "By VASP in r²SCAN the crystal is a metal, with moments of up to 0.00 μB, so these values are of another state than our DFT code's in r²SCAN.", "By ABINIT in r²SCAN, with every atom held where it was in our DFT code's calculation, the isomer shift of ¹²¹Sb is −0.86 mm/s at Sb1, −1.15 mm/s at Sb2 and +2.15 mm/s at Sb3, with a mean of +0.57. ABINIT freezes the core electrons, so it has a straight-line calibration of its own, which misses 16 measured sites by 0.62 mm/s on average.", "ABINIT's shift is for our DFT code's structure, and comes from a line of its own, fitted to nearly the same measured crystals. The number of sites follows from the structure, which the repeat holds, so it isn't checked."]}], "notes_on_the_results": {"notes": ["At Sb1 the calculation gives a contact hyperfine field of zero.", "At Sb2 the calculation gives a contact hyperfine field of zero.", "At Sb3 the calculation gives a contact hyperfine field of size 10.5 T.", "By Löwdin's projections, Sb1's valence shell holds 1.67 s and 3.46 p electrons, of which the p orbital along the axis of Vzz holds 1.35 electrons, and the two across it 1.05 each on average; Sb2's valence shell holds 1.68 s and 3.44 p electrons, of which the p orbital along the axis of Vzz holds 1.36 electrons, and the two across it 1.04 each on average; Sb3's valence shell holds 1.55 s and 3.94 p electrons, of which the p orbital along the axis of Vzz holds 1.27 electrons, and the two across it 1.34 each on average. These counts move charge from anions to cations, so they compare only between sites with like neighbours, and to about 0.03 electron. In our tests such counts followed large changes of a gradient, but not always those of about 10%. In a few test crystals an s electron was worth about −19 mm/s of shift, and a p electron +1.", "The remaining notes are on the crystal's structure and ground state.", "The magnetic order is undecided, since the lowest states are too close to rank with confidence."]}, "run_times": {"this_property": ["Our DFT code, r²SCAN single point with electric field gradients, 2 runs (20 atoms, spin-polarised): 80 s (256 k-points) and 2.2 min (392 k-points) on 16 vCPUs (AMD EPYC).", "Our DFT code, r²SCAN single point (20 atoms, 256 k-points, spin-polarised): 92 s on 16 vCPUs (AMD EPYC).", "Together these used 82 vCPU-minutes."]}}